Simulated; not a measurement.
{"series": "Ions by the loss of Br from TaClₙBr2, in the gas", "what_changes": "the number of Cl ligands, n", "about": "These values are gathered from the members' own records, and the series may have further members that aren't given here. A pair of members is compared in the methods that have both. The methods disagree on it if two put it in opposite orders, each by more than any stated margin, and it's otherwise too close to tell if one is within that margin. Signs are counted likewise. A percentage is null where the mean size is within the margin. Agreement between methods doesn't show that they're right.", "quantities": [{"quantity": "the threshold at 0 K of dissociative attachment, with the electron on what is lost, in eV", "methods_and_checks": ["A threshold is the least energy that an electron has to bring for the parts at rest, with no barrier or resonance calculated, and a negative one means that the step gives out energy. Single points in PySCF, in a triple-zeta basis with diffuse functions (quadruple zeta for CCSD(T)), on ωB97X-D3(BJ) structures, with a shared spin–orbit shift and, unless the value is vertical, zero-point energy. A member may never have been made. Each ion has the lowest form that any start reached. Other isomers weren't searched for, and may lie lower. Thresholds of attachment aren't checked against measurements."], "members": [{"member": "e⁻ + TaBr2 → TaBr + Br⁻", "note": "The methods disagree on the spin of TaBr: the quintet is lower in PBE0-D3(BJ) and r²SCAN-D4, by up to 0.28 eV. The relaxed TaBr is taken as the triplet in every method. The methods disagree on the spin of TaBr: the singlet is lower in r²SCAN-D4, by up to 0.02 eV. The relaxed TaBr is taken as the triplet in every method. Its own record has more doubts.", "ωB97M-V": 0.97, "PBE0-D3(BJ)": 1.39, "r²SCAN-D4": 1.5, "B2GP-PLYP-D3(BJ)": 1.32, "CCSD(T)": 1.11}, {"member": "e⁻ + TaClBr2 → TaClBr + Br⁻", "note": "The methods disagree on the spin of TaClBr2: the singlet is lower in ωB97M-V, by up to 0.02 eV. The relaxed TaClBr2 is taken as the triplet in every method. The methods disagree on the spin of TaClBr: the doublet is lower in ωB97M-V, by up to 0.02 eV. The relaxed TaClBr is taken as the quartet in every method.", "ωB97M-V": 0.82, "PBE0-D3(BJ)": 0.81, "r²SCAN-D4": 0.84, "B2GP-PLYP-D3(BJ)": 0.9, "CCSD(T)": 0.73}, {"member": "e⁻ + TaCl2Br2 → TaCl2Br + Br⁻", "note": "The methods disagree on the spin of TaCl2Br: the singlet is lower in ωB97M-V, by up to 0.04 eV. The relaxed TaCl2Br is taken as the triplet in every method.", "ωB97M-V": 0.47, "PBE0-D3(BJ)": 0.56, "r²SCAN-D4": 0.58, "B2GP-PLYP-D3(BJ)": 0.69, "CCSD(T)": 0.48}, {"member": "e⁻ + TaCl3Br2 → TaCl3Br + Br⁻", "ωB97M-V": -0.51, "PBE0-D3(BJ)": -0.31, "r²SCAN-D4": -0.24, "B2GP-PLYP-D3(BJ)": -0.14, "CCSD(T)": -0.37}], "agreement": {"margin": 0.05, "all methods": {"on_each_member's_sign": {"agree": 4, "disagree": 0}, "on_each_pair's_order": {"agree": 6, "disagree": 0}}, "PBE0-D3(BJ) against ωB97M-V": {"on_each_member's_sign": {"agree": 4, "disagree": 0}, "on_each_pair's_order": {"agree": 6, "disagree": 0}, "mean_difference": 0.175, "mean_absolute_difference_as_percent_of_the_mean_size": 26.0, "mean_absolute_difference_in_changes_between_members_as_percent_of_their_mean_size": 29.2}, "r²SCAN-D4 against ωB97M-V": {"on_each_member's_sign": {"agree": 4, "disagree": 0}, "on_each_pair's_order": {"agree": 6, "disagree": 0}, "mean_difference": 0.233, "mean_absolute_difference_as_percent_of_the_mean_size": 33.6, "mean_absolute_difference_in_changes_between_members_as_percent_of_their_mean_size": 35.3}, "B2GP-PLYP-D3(BJ) against ωB97M-V": {"on_each_member's_sign": {"agree": 4, "disagree": 0}, "on_each_pair's_order": {"agree": 6, "disagree": 0}, "mean_difference": 0.255, "mean_absolute_difference_as_percent_of_the_mean_size": 36.8, "mean_absolute_difference_in_changes_between_members_as_percent_of_their_mean_size": 20.9}, "CCSD(T) against ωB97M-V": {"on_each_member's_sign": {"agree": 4, "disagree": 0}, "on_each_pair's_order": {"agree": 6, "disagree": 0}, "mean_difference": 0.05, "mean_absolute_difference_as_percent_of_the_mean_size": 13.7, "mean_absolute_difference_in_changes_between_members_as_percent_of_their_mean_size": 17.1}}}, {"quantity": "the threshold at 0 K of dissociative ionisation, in eV", "methods_and_checks": ["A threshold is the least energy that an electron has to bring for the parts at rest, with no barrier or resonance calculated, and a negative one means that the step gives out energy. Single points in PySCF, in a triple-zeta basis with diffuse functions (quadruple zeta for CCSD(T)), on ωB97X-D3(BJ) structures, with a shared spin–orbit shift and, unless the value is vertical, zero-point energy. A member may never have been made. Each ion has the lowest form that any start reached. Other isomers weren't searched for, and may lie lower. The check that follows covers only the members that are marked as within it. On 16 measured thresholds of dissociative ionisation (of halomethanes, three hydrides and three carbonyls), ωB97M-V is off by a mean of 0.25 eV (2.1%), which passes the limit of 3% that was set beforehand, as do its trends."], "members": [{"member": "e⁻ + TaBr2 → TaBr⁺ + Br + 2 e⁻", "note": "The doublet of TaBr2 lies too close to its quartet to be sure of its spin.", "ωB97M-V": 11.71, "PBE0-D3(BJ)": 11.81, "r²SCAN-D4": 11.87, "B2GP-PLYP-D3(BJ)": 11.85, "CCSD(T)": 11.82}, {"member": "e⁻ + TaClBr2 → TaClBr⁺ + Br + 2 e⁻", "note": "The methods disagree on the spin of TaClBr2: the singlet is lower in ωB97M-V, by up to 0.02 eV. The relaxed TaClBr2 is taken as the triplet in every method.", "ωB97M-V": 11.69, "PBE0-D3(BJ)": 11.74, "r²SCAN-D4": 11.77, "B2GP-PLYP-D3(BJ)": 11.74, "CCSD(T)": 11.73}, {"member": "e⁻ + TaCl2Br2 → TaCl2Br⁺ + Br + 2 e⁻", "ωB97M-V": 11.16, "PBE0-D3(BJ)": 11.21, "r²SCAN-D4": 11.2, "B2GP-PLYP-D3(BJ)": 11.21, "CCSD(T)": 11.12}, {"member": "e⁻ + TaCl3Br2 → TaCl3Br⁺ + Br + 2 e⁻", "ωB97M-V": 9.92, "PBE0-D3(BJ)": 10.02, "r²SCAN-D4": 10.04, "B2GP-PLYP-D3(BJ)": 10.04, "CCSD(T)": 9.96}], "agreement": {"margin": 0.05, "all methods": {"on_each_member's_sign": {"agree": 4, "disagree": 0}, "on_each_pair's_order": {"agree": 5, "disagree": 0, "too_close_to_tell": 1}}, "PBE0-D3(BJ) against ωB97M-V": {"on_each_member's_sign": {"agree": 4, "disagree": 0}, "on_each_pair's_order": {"agree": 5, "disagree": 0, "too_close_to_tell": 1}, "mean_difference": 0.075, "mean_absolute_difference_as_percent_of_the_mean_size": 0.7, "mean_absolute_difference_in_changes_between_members_as_percent_of_their_mean_size": 3.4}, "r²SCAN-D4 against ωB97M-V": {"on_each_member's_sign": {"agree": 4, "disagree": 0}, "on_each_pair's_order": {"agree": 5, "disagree": 0, "too_close_to_tell": 1}, "mean_difference": 0.1, "mean_absolute_difference_as_percent_of_the_mean_size": 0.9, "mean_absolute_difference_in_changes_between_members_as_percent_of_their_mean_size": 6.8}, "B2GP-PLYP-D3(BJ) against ωB97M-V": {"on_each_member's_sign": {"agree": 4, "disagree": 0}, "on_each_pair's_order": {"agree": 5, "disagree": 0, "too_close_to_tell": 1}, "mean_difference": 0.09, "mean_absolute_difference_as_percent_of_the_mean_size": 0.8, "mean_absolute_difference_in_changes_between_members_as_percent_of_their_mean_size": 5.8}, "CCSD(T) against ωB97M-V": {"on_each_member's_sign": {"agree": 4, "disagree": 0}, "on_each_pair's_order": {"agree": 5, "disagree": 0, "too_close_to_tell": 1}, "mean_difference": 0.0375, "mean_absolute_difference_as_percent_of_the_mean_size": 0.5, "mean_absolute_difference_in_changes_between_members_as_percent_of_their_mean_size": 7.6}}}, {"quantity": "the threshold at 0 K of dissociative attachment, with the electron on what remains, in eV", "methods_and_checks": ["A threshold is the least energy that an electron has to bring for the parts at rest, with no barrier or resonance calculated, and a negative one means that the step gives out energy. Single points in PySCF, in a triple-zeta basis with diffuse functions (quadruple zeta for CCSD(T)), on ωB97X-D3(BJ) structures, with a shared spin–orbit shift and, unless the value is vertical, zero-point energy. A member may never have been made. Each ion has the lowest form that any start reached. Other isomers weren't searched for, and may lie lower. Thresholds of attachment aren't checked against measurements."], "members": [{"member": "e⁻ + TaBr2 → TaBr⁻ + Br", "note": "The spin–orbit shift, which is only rough for a transition metal's ions, is 0.49 eV for this value. The doublet of TaBr2 lies too close to its quartet to be sure of its spin.", "ωB97M-V": 2.91, "PBE0-D3(BJ)": 3.29, "r²SCAN-D4": 3.44, "B2GP-PLYP-D3(BJ)": 3.24, "CCSD(T)": 3.06}, {"member": "e⁻ + TaClBr2 → TaClBr⁻ + Br", "note": "The methods disagree on the spin of TaClBr2: the singlet is lower in ωB97M-V, by up to 0.02 eV. The relaxed TaClBr2 is taken as the triplet in every method. The methods disagree on the spin of TaClBr⁻: the singlet is lower in r²SCAN-D4, by up to 0.09 eV. The relaxed TaClBr⁻ is taken as the triplet in every method.", "ωB97M-V": 2.31, "PBE0-D3(BJ)": 2.7, "r²SCAN-D4": 2.93, "B2GP-PLYP-D3(BJ)": 2.55, "CCSD(T)": 2.36}, {"member": "e⁻ + TaCl2Br2 → TaCl2Br⁻ + Br", "ωB97M-V": 2.17, "PBE0-D3(BJ)": 2.28, "r²SCAN-D4": 2.44, "B2GP-PLYP-D3(BJ)": 2.49, "CCSD(T)": 2.21}, {"member": "e⁻ + TaCl3Br2 → TaCl3Br⁻ + Br", "note": "The singlet of TaCl3Br⁻ lies too close to its triplet to be sure of its spin.", "ωB97M-V": 0.71, "PBE0-D3(BJ)": 1.09, "r²SCAN-D4": 1.31, "B2GP-PLYP-D3(BJ)": 1.29, "CCSD(T)": 0.99}], "agreement": {"margin": 0.05, "all methods": {"on_each_member's_sign": {"agree": 4, "disagree": 0}, "on_each_pair's_order": {"agree": 6, "disagree": 0}}, "PBE0-D3(BJ) against ωB97M-V": {"on_each_member's_sign": {"agree": 4, "disagree": 0}, "on_each_pair's_order": {"agree": 6, "disagree": 0}, "mean_difference": 0.315, "mean_absolute_difference_as_percent_of_the_mean_size": 15.6, "mean_absolute_difference_in_changes_between_members_as_percent_of_their_mean_size": 12.5}, "r²SCAN-D4 against ωB97M-V": {"on_each_member's_sign": {"agree": 4, "disagree": 0}, "on_each_pair's_order": {"agree": 6, "disagree": 0}, "mean_difference": 0.505, "mean_absolute_difference_as_percent_of_the_mean_size": 24.9, "mean_absolute_difference_in_changes_between_members_as_percent_of_their_mean_size": 16.6}, "B2GP-PLYP-D3(BJ) against ωB97M-V": {"on_each_member's_sign": {"agree": 4, "disagree": 0}, "on_each_pair's_order": {"agree": 6, "disagree": 0}, "mean_difference": 0.368, "mean_absolute_difference_as_percent_of_the_mean_size": 18.1, "mean_absolute_difference_in_changes_between_members_as_percent_of_their_mean_size": 15.3}, "CCSD(T) against ωB97M-V": {"on_each_member's_sign": {"agree": 4, "disagree": 0}, "on_each_pair's_order": {"agree": 6, "disagree": 0}, "mean_difference": 0.13, "mean_absolute_difference_as_percent_of_the_mean_size": 6.4, "mean_absolute_difference_in_changes_between_members_as_percent_of_their_mean_size": 12.2}}}]}